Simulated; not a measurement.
{"material": "amorphous Ge₂₄Se₅₅Te₂₁", "nominal_atomic_percent": {"Ge": 24.0, "Se": 55.0, "Te": 21.0}, "how_its_cells_were_made": "A learned potential (a NEP) cooled 6 melts of about 100 atoms (starting temperature 1200 K) at 0.7 K/ps, under 0.3 GPa, and another, PET-MAD, annealed them. VASP, in r²SCAN+rVV10 without spin, then relaxed each glass's atoms and volume at 0 K. The melts were cooled under a load, which was chosen to bring six trial glasses near their measured densities. So fast a quench leaves more disorder than a real glass has, and the composition may really crystallise or unmix.", "cell": "Number 2 of 6. One cell's values scatter about the glass's.", "atoms_in_the_cell": {"Ge": 24, "Se": 55, "Te": 21}, "structure": {"method": "A learned potential's quench, last relaxed in r²SCAN+rVV10 by our DFT code.", "cubic_cell_side_angstrom": 14.781, "positions_angstrom": {"Ge": [[5.05, 11.34, 12.14], [8.41, 1.16, 2.01], [6.75, 3.26, 14.22], [11.88, 7.02, 12.76], [9.75, 4.28, 8.07], [11.39, 2.18, 10.92], [12.39, 11.45, 10.11], [2.06, 1.9, 5.46], [11.59, 5.94, 5.59], [10.22, 9.33, 10.66], [3.21, 5.33, 4.06], [3.27, 13.25, 13.74], [8.1, 2.84, 10.95], [14.21, 4.27, 11.95], [13.42, 12.83, 1.11], [2.1, 1.65, 8.89], [7.69, 0.5, 5.44], [4.64, 7.62, 9.66], [14.55, 12.79, 12.98], [4.65, 14.58, 6.99], [12.74, 8.42, 0.53], [4.37, 6.42, 6.76], [4.67, 5.77, 0.47], [10.35, 2.73, 4.85]], "Se": [[10.09, 0.5, 5.63], [14.76, 0.86, 6.12], [10.66, 6.45, 7.71], [7.07, 10.25, 12.9], [9.94, 3.41, 12.33], [0.3, 11.43, 0.09], [13.47, 8.73, 13.06], [9.27, 13.73, 2.35], [7.86, 4.64, 9.42], [3.32, 14.39, 8.96], [2.91, 6.46, 1.95], [8.56, 0.76, 9.78], [12.54, 5.63, 10.97], [5.35, 5.05, 5.06], [5.98, 2.91, 11.98], [4.3, 10.95, 9.86], [3.0, 3.07, 7.24], [6.39, 1.4, 7.22], [10.73, 11.35, 11.79], [11.03, 9.99, 1.1], [12.25, 9.19, 9.39], [11.6, 2.87, 8.63], [9.66, 7.61, 12.17], [14.57, 1.39, 8.41], [4.06, 5.45, 8.91], [2.31, 6.84, 5.66], [13.57, 7.21, 5.54], [8.34, 9.14, 9.24], [1.08, 4.65, 10.3], [5.23, 13.69, 12.44], [4.79, 3.41, 0.74], [13.54, 1.96, 11.91], [12.44, 3.72, 5.42], [7.62, 1.07, 14.59], [2.82, 9.15, 10.05], [1.97, 3.34, 3.57], [14.17, 14.55, 2.64], [1.54, 14.27, 12.46], [7.36, 12.94, 5.07], [3.46, 0.03, 4.92], [5.79, 7.44, 11.75], [12.09, 11.46, 2.56], [11.86, 13.15, 8.48], [8.16, 5.08, 14.38], [14.6, 11.92, 10.78], [10.41, 0.01, 11.03], [8.61, 3.83, 6.01], [3.25, 10.86, 13.61], [5.57, 8.33, 7.55], [14.62, 8.44, 1.97], [6.75, 1.69, 3.61], [12.55, 13.75, 13.86], [11.66, 6.3, 0.25], [2.48, 2.85, 10.9], [10.18, 6.48, 3.72]], "Te": [[8.36, 12.22, 13.78], [3.81, 11.79, 2.51], [1.82, 12.21, 6.39], [3.34, 14.31, 1.3], [14.28, 6.3, 3.27], [7.2, 12.5, 1.52], [7.74, 9.78, 3.35], [8.74, 10.91, 7.47], [3.62, 6.44, 12.91], [10.57, 9.72, 5.82], [1.5, 11.19, 3.8], [1.23, 2.34, 14.73], [5.69, 12.21, 6.88], [12.63, 11.91, 6.38], [0.49, 4.92, 14.27], [8.45, 7.72, 5.14], [6.82, 7.0, 1.17], [10.29, 2.91, 2.27], [0.02, 10.39, 7.28], [5.23, 8.77, 2.94], [13.63, 1.89, 1.41]]}}, "density": {"method": "The volume that VASP's r²SCAN+rVV10 gave after the learned potential's quench.", "known_error": "It was about 4% under the measured density in 32 chalcogenide glasses and films.", "g_per_cm3": 4.51}, "thermal_conductivity": {"method": "Calculated by the harmonic theory of Allen and Feldman, in r²SCAN+rVV10 without spin, by our plane-wave PAW DFT code. That relaxed the cell's atoms again at its volume, to 0.003 eV/Å, and found its force constants by perturbation theory, at 300 eV and Γ. They were interpolated to 4×4×4 wavevectors, with the long-ranged forces of the Born charges. A mode's diffusivity sums its couplings to the others by the heat flux, and we gave that sum's delta function a Gaussian's standard deviation of 0.36 meV, which is four spacings of the lower half of the modes. The modes have Bose–Einstein statistics, and the structure is frozen at every temperature. Anharmonicity, the long free paths of sound waves, any electrons' heat and a film's interfaces are left out.", "known_error": "It usually reads low, and it failed its check on changes. For about 35 chalcogenide glasses and films at room temperature, it gave a median of about 0.75 of the measured value, and 0.6 to 1.15 for eight in ten. Most bulk selenides read about 0.7, as did Ge₂Sb₂Te₅, the best-measured film, while one laboratory's films and two Te-rich glasses mostly read high. It followed the changes among bulk Ge–Ga–Se glasses, but among like tellurides it did worse than assuming none. Other temperatures are unchecked, and many such glasses soften or crystallise below 600 K.", "at_300_k_w_per_m_k": 0.127, "along_x_y_and_z_at_300_k_w_per_m_k": [0.114, 0.114, 0.154], "by_temperature_w_per_m_k": {"100 K": 0.117, "150 K": 0.123, "200 K": 0.125, "250 K": 0.127, "300 K": 0.127, "400 K": 0.128, "500 K": 0.129, "600 K": 0.129}}, "dielectric_response": {"method": "Perturbation theory in r²SCAN+rVV10 by our DFT code, on one shifted k-point, with the ions' part from the harmonic modes at Γ. One soft mode can dominate that part in a cell.", "known_error": "These weren't checked against measurements, and defect levels in a quenched cell's gap can inflate them. In 99 chalcogenide cells the electronic constant was a median 6% above that of a method in VASP, and the static one 9%.", "electronic_dielectric_constant": 7.67, "static_dielectric_constant": 11.2, "mean_born_charges_e": {"Ge": 2.4, "Se": -1.12, "Te": 0.19}}, "run_times": ["r²SCAN+rVV10 relaxation, perturbation theory with a field and Allen–Feldman sums in our DFT code (100 atoms): 1,256 s on 16 vCPUs (AMD EPYC)."]}